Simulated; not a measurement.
{"property": "adsorption energy beyond DFT", "adsorbate": "CF2", "adsorbate_name": "difluorocarbene", "adsorbate_formula": "CF2", "surface": "bare Cu(111)", "series": ["Adsorption of CFx on bare Cu(111), changing the number of F", "Adsorption of CF2 on the close-packed faces of bare metals, changing the metal", "Adsorption of CF2 on bare Cu, changing the face", "Adsorption of CF2 on the metals, nitrides and oxides that meet in selective deposition, changing the surface"], "definition": "The energy of the slab with one adsorbate, less those of the relaxed clean slab and the free adsorbate, so that a negative one means binding. It has no zero-point, thermal or spin–orbit term.", "slab": "The slab was cut from the bulk crystal, with 4 atomic layers. The lowest 2 are held at the bulk's places. Its cell has 64 Cu, and one adsorbate on one side, which is 1.14 per nm².", "structures": "A value beyond DFT is from single points on r²SCAN+rVV10's lattice and structures, and not at its own minimum. The structure with the adsorbate is the lowest found in which it stays whole, from poses that learned potentials proposed. Its C is bonded to 2 Cu of the surface.", "methods": {"RPA": "Exact exchange and the RPA's correlation on PBEsol's orbitals, with PAW, cutoffs of 570 eV for the orbitals and 200 eV for the response, and the DFT code's own corrections for that cutoff and for the mesh. It takes the whole slab, without spin, in a cell 22 Å high, with a shifted 2×2 mesh, and the free adsorbate in a box. The slab has Fermi–Dirac smearing of 0.1 eV.", "the functionals": "Plane-wave PAW DFT, with a dipole correction and Gaussian smearing of 0.2 eV, extrapolated to none. r²SCAN+rVV10 relaxed the slabs at a cutoff of 570 eV with a shifted 2×2 mesh, and their energies are single points with a shifted 4×4 mesh. rev-vdW-DF2 and vdW-DF2 each relaxed the lowest structure and its references again, with no search of its own (so a looser form may be lower in it) and with the slab scaled to its own lattice, at 510 eV (570 for vdW-DF2). The free adsorbate is in a box, at Γ with 0.01 eV of smearing. The DFT code's cutoffs are the middle of a smooth edge, and its single points have its search for lower electronic states. The slab's runs have no spin."}, "known_errors": {"beyond DFT": "This sort of face and adsorbate is unchecked against measurements. Against 16 measured energies of NH₃ and small organic molecules on Cu, Ag, Au and Pt, RPA erred by 0.12 eV (18%) on average, and missed our marks for changes between like cases; r²SCAN+rVV10 erred by 0.22 eV (31%) in the same cases. In tests of convergence alone, a finer mesh or a higher response cutoff moved the RPA by 0.01 eV (1%) on average.", "the functionals": "Against 21 measured energies of atoms, CH₃, CO and NO on late transition metals, most at a higher coverage than ours, r²SCAN+rVV10 failed our check. It missed them by 0.55 eV on average (23% of their mean), always binding too strongly, and changes between like cases by 0.14 eV (38%). The other methods' errors in the energies were 20% in rev-vdW-DF2, 8% in vdW-DF2 and 8% in RPBE. For CO and NO alone r²SCAN+rVV10's error was 51%, and it put CO on another site on 4 of 5 metals where it is measured on top. None of those adsorbates had F. Against the RPA on its own structures, on Cu, Ru, Mo and TiN, r²SCAN+rVV10 bound molecules more strongly by 0.42 eV on average (44%, in 38 cases), and atoms and radicals by 0.45 eV (12%, in 17). rev-vdW-DF2 did so by 21% and 13%. In 70 random cases, two searches that were at least as thorough as this one differed by over 0.05 eV in five (by up to 1.2 eV, or about 50%), and in a sixth only one of them found a minimum with the molecule whole. So a lower structure is missed in a few per cent or more. In 25 cases, 1.3 to 2 times the area moved the energy by 0.02 eV on average (1%), and 0.19 at most. On ten metallic faces two more held layers moved CO's and O's energies by 0.06 eV on average (2%), and by 0.13 at most."}, "adsorption_energy_eV": {"RPA": -0.92, "r²SCAN+rVV10": -1.67, "rev-vdW-DF2": -1.43, "vdW-DF2": -1.0}, "agreement": "All the methods agree on the sign.", "structure": {"about": "In Å, from the slab's nearest atom, with z along the outward normal.", "cell_ang": [[10.07, 0.0, 0.0], [-5.035, 8.721, 0.0], [0.0, 0.0, 23.0]], "adsorbate": ["C -0.65 -1.07 1.55", "F 0.27 -1.60 2.38", "F -1.57 -0.53 2.37"], "nearest_atoms_of_the_slab": ["Cu 0.00 0.00 0.00", "Cu -1.25 -2.16 0.00", "Cu -2.58 0.04 -0.13", "Cu 1.32 -2.20 -0.14", "Cu -1.26 2.20 -0.11", "Cu -3.78 -2.17 -0.11", "Cu 2.52 0.01 -0.11", "Cu 0.00 -4.36 -0.11", "Cu 0.01 -1.45 -2.14", "Cu 1.26 2.19 -0.09"]}, "run_times": ["the RPA on PBEsol's orbitals, in the DFT code, 3 runs (3 to 67 atoms): 18 to 123 s each on one H200."]}